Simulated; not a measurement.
{"formula": "Ca2CoSn2", "space_group": "C2/m", "property": "altermagnetism and spin splitting", "method": {"name": "r²SCAN", "program": "dft", "known_error": "Its classing of a given order agreed with a second analysis for all 137 antiferromagnets in our tests, so it is as sure as the calculated order and structure."}, "notes": ["In the calculated order, spins are opposed in half of the Co–Co pairs at 3.55 Å and in all at 4.62 Å. The real crystal's pattern can be another.", "The values leave out spin–orbit coupling.", "The remaining notes are on the crystal's structure and ground state.", "r²SCAN puts the magnetic metals Cr, Fe and Co too low in energy beside many of their compounds, so one that has been made can seem unstable, most of all where that element is among its competing phases.", "A non-collinear magnetic order, of which none was calculated, may be lower.", "r²SCAN can give a metal moments that are too large, or that the real one lacks, and can choose the wrong order."], "caution": "The crystal's structure or ground state is in some doubt; see the notes after the results.", "structure": {"cell": {"a": 11.312, "b": 4.62, "c": 11.107, "beta": 118.91}, "sites": [["Ca", "4i", -0.0094, 0, 0.1647], ["Ca", "4i", 0.1846, 0, 0.6036], ["Co", "4i", 0.2802, 0, 0.1333], ["Sn", "4i", 0.345, 0, 0.9319], ["Sn", "4i", 0.4885, 0, 0.6279]], "relaxed_in": "r²SCAN", "starting_structure": "a calculated one from the Alexandria database"}, "values": {"is_altermagnet": false, "largest_spin_moment_within_a_sphere_μB": 1.8}, "ground_state": {"method": "r²SCAN", "program": "dft", "energy_above_hull_meV_per_atom": 129, "magnetic_order": "antiferromagnetic"}, "notes_on_the_results": {"notes": ["It isn't an altermagnet, since a translation takes one spin's atoms to the other's, which makes the two spins' bands the same at every k-point. None of the orders that were searched is one.", "The remaining notes are on the crystal's structure and ground state.", "In its magnetic order, a distortion strains the crystal by up to 0.3% and shifts atoms by up to 0.02 Å, which is averaged out in the structure that is given."]}}